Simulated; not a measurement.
{"formula": "BaAs", "space_group": "P-62m", "property": "Bader charges", "method": {"name": "r²SCAN+rVV10, with Bader's analysis of the density", "program": "our DFT code", "known_error": "In our tests on over 100 crystals, our DFT code's and VASP's mean charges of an element differed by 0.01 e in the median, and by about 0.3 e at most, in perchlorates, where our DFT code's match a calculation with all the electrons."}, "notes": ["A Bader charge is not an oxidation state: in a salt it's usually smaller, and in an alloy it also counts how the atoms share the space.", "Our own script averages the atoms' charges, and gives any maximum of the density on a bond between two like atoms of a non-metal or metalloid to those atoms."], "caution": "The crystal's structure or ground state is in some doubt; see the notes after the results.", "structure": {"cell": {"a": 8.707, "c": 6.535}, "sites": [["Ba", "3f", 0.3066, 0, 0], ["Ba", "3g", 0.6424, 0, 0.5], ["As", "2e", 0, 0, 0.3108], ["As", "4h", "1/3", "2/3", 0.1951]], "relaxed_in": "r²SCAN+rVV10", "starting_structure": "a calculated one, made by putting other elements into a structure from the Materials Project or the Crystallography Open Database and relaxing it with the learned potential PET-OMat"}, "values": {"mean_charges_e": {"Ba": 1.3, "As": -1.3}, "mean_basin_volumes_Å3": {"Ba": 30.9, "As": 40.6}}, "ground_state": {"method": "r²SCAN+rVV10", "program": "our DFT code", "energy_above_hull_meV_per_atom": 1, "magnetic_order": "none"}, "notes_on_the_results": {"notes": ["The remaining notes are on the crystal's structure and ground state.", "At its size, the gap in r²SCAN+rVV10 is typically 20 to 40% too narrow, by our tests, and can be under half the real one."]}, "run_times": {"this_property": ["Our DFT code, r²SCAN+rVV10 single point with Bader charges (12 atoms, 150 k-points): 39 s on 4 vCPUs (AMD EPYC)."]}}